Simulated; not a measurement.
{"formula": "Hf2Rh3In", "space_group": "P-3m1", "property": "optical response and colour of a metal", "method": {"name": "r²SCAN", "program": "dft", "known_error": "In our tests on 21 metals, its reflectance near 633 nm missed the measured one by 4 percentage points in the median, but by 19 to 28 in copper, TiN and AuAl₂, and in an earlier test by 38 in VN."}, "notes": ["The spectrum is that of independent particles, without local fields or spin–orbit coupling. The free electrons' damping isn't calculated, but taken as 0.1 eV. The transitions between bands are smeared by 0.1 eV, and their lifetimes, which would smooth peaks and dips, are left out.", "A reflectance is a flat surface's at normal incidence, and the colour is that of its mirror reflection in daylight. They and ε are means over polarisations. The film is free-standing and has that mean ε, and the sunlight is AM1.5G. The sphere is far smaller than the wavelength, and a value for a range is a mean over photon energy. The dip is the lowest clear local minimum from 390 to 750 nm, and its place is only rough.", "The lowest plasmon is taken as the first energy at which ε₁ rises through zero with an ε₂ under 2, or under 5 if that zero is sharp. The strongest peak of energy loss can lie far higher. Over 8 eV ε₁ often grazes zero, so the plasmon can be many eV wide, and another zero could have counted. Its energy hasn't been tested against measurement."], "values": {"unscreened_plasma_energy_of_free_electrons_eV": 3.48, "least_unscreened_plasma_energy_over_polarisations_eV": 3.42, "polarisation_of_plasmon_and_onset": "none, as they are those of the mean ε", "lowest_plasmon_eV": 14.3, "interband_onset_eV": null, "reflectance_percent": {"450 nm": 41, "550 nm": 37, "633 nm": 38, "650 nm": 39}, "permittivity_at_633_nm": {"ε1": 4.1, "ε2": 10}, "dip_in_reflectance": {"wavelength_nm": 580, "reflectance_percent": 36}, "interband_ε2": {"0.5 eV": 61, "0.75 eV": 31, "1 eV": 21, "1.25 eV": 13, "1.5 eV": 14, "2 eV": 10, "3 eV": 14, "5 eV": 14}, "colour_CIELAB": {"L*": 67, "a*": 1, "b*": -5, "C*": 5}, "sunlight_absorbed_by_an_opaque_piece_percent": 50, "daylight_through_a_10_nm_film_percent": 38, "width_of_hyperbolic_range_eV": 0.0, "absorption_of_a_small_sphere_in_water_um2_per_um3": {"400 to 700 nm": 12, "700 to 1350 nm": 8.8}, "mean_interband_ε2_from_800_to_2500_nm": 24}, "structure": {"cell": {"a": 4.571, "c": 11.239}, "sites": [["Hf", "1a", 0, 0, 0], ["Hf", "1b", 0, 0, 0.5], ["Hf", "2d", "1/3", "2/3", 0.175], ["Rh", "2c", 0, 0, 0.242], ["Rh", "2d", "1/3", "2/3", 0.4205], ["Rh", "2d", "1/3", "2/3", 0.9249], ["In", "2d", "1/3", "2/3", 0.6668]], "relaxed_in": "r²SCAN", "starting_structure": "a calculated one from the Alexandria database"}, "ground_state": {"method": "r²SCAN", "program": "dft", "energy_above_hull_meV_per_atom": 31, "magnetic_order": "none"}, "notes_on_the_results": {"notes": ["The free electrons' plasma energy is 3.48 eV (3.4 across c and 3.6 along c). The mean ε₁ first rises through zero at 1.40 eV, but with an ε₂ of 13 that is too damped to count as a plasmon. The lowest zero that is sharp, or has little loss, is the plasmon at 14.30 eV.", "Up to 8 eV, the mean ε₂ of the transitions between bands has a local peak of 16 at 4.4 eV. It is already over 1 at 0.3 eV, the lowest energy that is looked at, so no onset is given. A clear window, in which it stays under 1 just above the plasmon, is looked for only where the plasmon lies under 5 eV.", "At 633 nm, depending on the polarisation, it reflects 37% across c and 40% along c, a contrast of 3 points.", "Between 0.5 and 5 eV, a small sphere of it in water absorbs with its most prominent peak at 1.80 eV, where its cross-section for each volume is 13 μm² per μm³ and ε is 2.3 + 10i for the polarisation that absorbs most. By 5 eV that cross-section has risen further, to 38. The sphere's plasmon needs ε₁ near −3.5 and a small ε₂.", "From 4.64 eV to 4.96 eV, ε₁ is negative for one polarisation and positive for another, and that is the widest of several such stretches. But to count as hyperbolic it has to be larger in size than ε₂ in both, and no such range is 0.05 eV wide. Within that stretch it comes nearest at 4.70 eV, where ε is −0.52 + 16i across c and 0.48 + 14i along c."]}, "run_times": {"this_property": ["r²SCAN single point with independent-particle optics (12 atoms, 400 k-points, 228 bands, k·p interpolation between the k-points): 2.7 min on 4 vCPUs (Intel Xeon)."]}}